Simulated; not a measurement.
{"formula": "TlCuSbBr6", "space_group": "C2", "property": "magnetic ordering temperature, exchange couplings and magnons", "method": {"name": "r²SCAN+U+rVV10 (U = 3 eV on Cu) fit to collinear orders' energies, with a classical Monte Carlo", "program": "The DFT code and UppASD 6.0.2", "known_error": "Our tests had too few crystals with such spins to give its error."}, "notes": ["The couplings are from the energies of collinear orders, with the relaxed crystal held. 12 runs were made, in cells of up to 36 atoms. The k-meshes have 18 to 45 points.", "The Curie–Weiss temperature is much rougher than an ordering temperature, and can have the wrong sign where couplings compete.", "With the same couplings, quantum spins S would have mean-field and Curie–Weiss temperatures (S + 1)/S times as large as these classical ones.", "With a U the couplings and magnons may still be too strong. Classical spins order too low, which can hide that in the temperature.", "The values leave out spin–orbit coupling.", "The remaining notes are on the crystal's structure and ground state.", "In our tests on five chlorides and bromides, the gap in r²SCAN with a U was up to 1.5 eV too narrow.", "r²SCAN+U+rVV10 can choose the wrong magnetic order, or give one to a crystal that really has none.", "Where Cu is beyond divalent, the gap and the moments can be false: r²SCAN with a U gave both to LaCuO₃, whose films are paramagnetic metals (Wang et al., arXiv:2504.07369, 2025)."], "caution": "Some of these results are doubtful; see the notes after them.", "values": {"neel_temperature_K": null}, "structure": {"cell": {"a": 7.25, "b": 11.826, "c": 6.898, "beta": 95.3}, "sites": [["Tl", "2a", 0, 0, 0], ["Cu", "2b", 0, 0.6801, 0.5], ["Sb", "2b", 0, 0.3371, 0.5], ["Br", "4c", 0.1242, 0.5367, 0.7309], ["Br", "4c", 0.1814, 0.1948, 0.7535], ["Br", "4c", 0.175, 0.8264, 0.6967]], "relaxed_in": "r²SCAN+U+rVV10 (U = 3 eV on Cu)", "starting_structure": "a calculated one from the Alexandria database"}, "ground_state": {"method": "r²SCAN+U+rVV10", "program": "dft", "energy_above_hull_meV_per_atom": 60, "magnetic_order": "antiferromagnetic"}, "notes_on_the_results": {"notes": ["The fit is too poor for any of the figures below to be given as a value. Such a misfit comes from couplings of more than two spins, from orbitals that are filled differently in different orders, or from longer couplings than could be fitted.", "They are fitted to E = −Σ J e·e over pairs of unit vectors, so a positive J favours parallel spins. There are 3 couplings, out to 7.3 Å, which take in those of longer bonds. Of the couplings, 2 are too small to tell from none, and taken as none. The fit misses the energies by 2.1 meV per spin, where those energies span 5.7 meV per spin. The spins are Cu 1.0 μB, by the orders' net moments.", "The chief couplings in meV, each with the first atom's number of such neighbours and how their spins lie: Cu–Cu −1.31 (2 at 6.90 Å, opposed).", "All of one atom's couplings add up to: Cu +2.62 meV. In such a sum each counts as positive where it favours this order. In the model, parallel spins lie 2.6 meV per spin above this order, with the structure held.", "In the model this order is stable against every small turn, so no spiral, canting or other order lies lower.", "In a classical Monte Carlo (UppASD) it orders at 0.35 K, against 10 K in mean field. Its couplings of over a twentieth of the strongest join the spins only into chains. The Monte Carlo's figure then rests on what little holds the order together, and on the shape of the sample that was simulated, so it isn't given as a value. Whether and where the real crystal orders would also depend on quantum fluctuations and on the anisotropy, which is left out. The Curie–Weiss temperature is −10 K for these classical spins.", "Magnons, by UppASD's linear spin-wave theory without anisotropy: their band is 5.2 meV wide, and long waves travel at 5.5 km/s in the fastest direction. The long waves' speed in the slowest direction couldn't be settled."]}, "run_times": {"this_property": ["r²SCAN+U+rVV10 single point, 12 runs (spin-polarised): from 15 s (18 atoms, 32 k-points) to 73 s (36 atoms, 18 k-points) on 16 vCPUs (Intel Xeon), summing to 7.2 min.", "UppASD, classical Heisenberg Monte Carlo temperature scan with the model's ground state and spin waves (2 spins and 2 couplings per cell, supercells of some thousands of spins): 20 s on 16 vCPUs (AMD EPYC).", "Together these used 2.0 vCPU-hours."]}}